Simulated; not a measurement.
{"formula": "AlF3", "space_group": "R-3c", "property": "a dopant's or impurity's charge states, levels and formation energy", "of": {"defect": "Na on Al's site"}, "series": ["Guests on Al's site in AlF3 (R-3c)", "Na on Al's site in different crystals"], "results": {"r²SCAN": {"method": {"name": "r²SCAN supercell at one k-point, searched from several starting structures in PBEsol, corrected for its size, and set against HSE06's band edges", "program": "VASP 6.6.1 for the supercells and the alignment of the band edges, and our DFT code for the host's permittivities, gap in HSE06 and competing phases, with our own scripts for the search, the relaxations and the size correction", "known_error": "As it's run here, against 16 measured levels of s and p elements on a site (12 in Si or Ge), this method was 0.09 eV off on average, or 7% of the gap (34% at worst), where guessing mid-gap is 31% off. That passed our mark. It gave no value for 2 more. The tests of the method as it's run here weren't blind: the calculation, and our rules for which values count, were refined after results on those cases had been seen, though nothing was fitted to them. Formation energies were checked only for 8 interstitial 3d metals in Si, and were 0.43 eV (16%) from measured ones on average, and mostly too low.", "formation_energies": "They are VASP's, and aren't shifted to our DFT code's, since no repeat in that code gave one. Only one of the host's elements is set by our DFT code's formation energy of the host. VASP's PAW files here are lighter, and on 247 binary compounds such files' formation energies differed from our DFT code's by 2% on average, but by up to 0.6 eV an ion in oxides."}, "values": {"stable_charges": null, "transition_levels": null, "formation_energy_with_fermi_level_at_valence_band_top_eV": null, "formation_energy_with_fermi_level_in_mid_gap_eV": null}}, "HSE06": {"method": {"name": "HSE06 supercell at one k-point, with the atoms relaxed from where r²SCAN left them after a search in PBEsol, and also from where the other hybrid did, and corrected for its size", "program": "Our DFT code, after the semilocal runs in VASP 6.6.1, with our own scripts for the search, the relaxations and the size correction", "known_error": "As it's run here, against 18 measured levels of s and p elements on a site (13 in Si or Ge), this method was 0.08 eV off on average, or 9% of the gap (36% at worst), and mostly too high, where guessing mid-gap is 32% off. That passed our mark. The tests of the method as it's run here weren't blind: the calculation, and our rules for which values count, were refined after results on those cases had been seen, though nothing was fitted to them."}, "values": {"stable_charges": null, "transition_levels": null}}, "DD-RSH-CAM": {"method": {"name": "DD-RSH-CAM supercell at one k-point, with the atoms relaxed from where r²SCAN left them after a search in PBEsol, and also from where the other hybrid did, and corrected for its size", "program": "Our DFT code, after the semilocal runs in VASP 6.6.1, with our own scripts for the search, the relaxations and the size correction", "known_error": "As it's run here, against 16 measured levels of s and p elements on a site (13 in Si or Ge), this method was 0.10 eV off on average, or 10% of the gap (42% at worst), and mostly too high, where guessing mid-gap is 31% off. That passed our mark. It gave no value for 2 more. The tests of the method as it's run here weren't blind: the calculation, and our rules for which values count, were refined after results on those cases had been seen, though nothing was fitted to them."}, "values": {"stable_charges": null, "transition_levels": null}}}, "explaining_quantities": {"about": "These are for the first supercell, and the charges that came out stable, except those whose energy is only an estimate. Each functional relaxes from the last one's structure, and stops once it's predicted to gain under 8 meV more (16 in r²SCAN, after its first step), so distances may be a few hundredths of an Å off its own minimum, or still the last one's. One k-point can split bonds that should be equal, by as much as 6% for a soft centre in a narrow gap, and so a splitting of that size doesn't show a real distortion. A guest's move off its site may be false too. Orbitals are Kohn–Sham ones at the supercell's one k-point, which misses the band edges, and count from that functional's own valence-band top with no correction for the cell's charge, so they aren't transition levels. The nearest atoms needn't all be bonded.", "host_band_edges_on_r²SCAN's_structure_with_the_mean_potentials_aligned": {"r²SCAN": {"valence_band_top_eV": 0.0, "conduction_band_bottom_eV": 9.08}, "HSE06": {"valence_band_top_eV": -1.18, "conduction_band_bottom_eV": 9.34}}, "r²SCAN": {"moments_and_shares": "within VASP's atomic spheres", "nearest_atoms_of_the_replaced_atom_Å": {"F": [1.8, 1.8, 1.8, 1.8, 1.8, 1.8]}, "by_charge": {"-1": {"is_settled": false, "nearest_atoms_Å": {"F": [1.99, 2.05, 2.06, 2.06, 2.07, 2.19]}, "guest_off_its_site_Å": 0.24, "largest_move_of_a_host_atom_Å": 0.52, "percent_of_the_trapped_carrier_on_the_guest": 0}, "-2": {"is_settled": false, "nearest_atoms_Å": {"F": [2.08, 2.08, 2.08, 2.08, 2.08, 2.08]}, "guest_off_its_site_Å": 0.0, "largest_move_of_a_host_atom_Å": 0.35, "the_cell's_moment_μB": 0, "highest_filled_orbital": {"eV": 1.47, "percent_on_the_guest": 0}, "lowest_empty_orbital": {"eV": 10.0, "percent_on_the_guest": 0}}}}, "HSE06": {"moments_and_shares": "Hirshfeld's and Voronoi's, in our DFT code", "nearest_atoms_of_the_replaced_atom_Å": {"F": [1.8, 1.8, 1.8, 1.8, 1.8, 1.8]}, "by_charge": {"+2": {"is_settled": false, "nearest_atoms_Å": {"F": [2.08, 2.16, 2.16, 2.16, 2.17, 2.26]}, "guest_off_its_site_Å": 0.44, "largest_move_of_a_host_atom_Å": 0.83, "the_cell's_moment_μB": 4, "moment_on_the_guest_μB": 0.02, "highest_filled_orbital": {"eV": 1.08, "percent_on_the_guest": 0}, "lowest_empty_orbital": {"eV": 2.91, "percent_on_the_guest": 1}}, "+1": {"is_settled": false, "nearest_atoms_Å": {"F": [2.0, 2.06, 2.19, 2.25, 2.27, 2.31]}, "guest_off_its_site_Å": 0.53, "largest_move_of_a_host_atom_Å": 1.9, "the_cell's_moment_μB": 3, "moment_on_the_guest_μB": 0.0, "highest_filled_orbital": {"eV": 0.92, "percent_on_the_guest": 0}, "lowest_empty_orbital": {"eV": 3.44, "percent_on_the_guest": 0}}, "0": {"is_settled": false, "nearest_atoms_Å": {"F": [2.01, 2.03, 2.07, 2.14, 2.17, 2.18]}, "guest_off_its_site_Å": 0.34, "largest_move_of_a_host_atom_Å": 0.71, "the_cell's_moment_μB": 2, "moment_on_the_guest_μB": 0.01, "highest_filled_orbital": {"eV": 1.13, "percent_on_the_guest": 0}, "lowest_empty_orbital": {"eV": 2.86, "percent_on_the_guest": 1}}, "-1": {"is_settled": false, "nearest_atoms_Å": {"F": [1.99, 2.0, 2.07, 2.09, 2.11, 2.17]}, "guest_off_its_site_Å": 0.33, "largest_move_of_a_host_atom_Å": 0.56, "the_cell's_moment_μB": 1, "moment_on_the_guest_μB": 0.0, "highest_filled_orbital": {"eV": 1.21, "percent_on_the_guest": 0}, "lowest_empty_orbital": {"eV": 2.95, "percent_on_the_guest": 0}}, "-2": {"is_settled": false, "nearest_atoms_Å": {"F": [2.07, 2.07, 2.07, 2.07, 2.07, 2.07]}, "guest_off_its_site_Å": 0.0, "largest_move_of_a_host_atom_Å": 0.34, "the_cell's_moment_μB": 0, "highest_filled_orbital": {"eV": 1.4, "percent_on_the_guest": 0}, "lowest_empty_orbital": {"eV": 11.45, "percent_on_the_guest": 0}}}}, "DD-RSH-CAM": {"moments_and_shares": "Hirshfeld's and Voronoi's, in our DFT code", "nearest_atoms_of_the_replaced_atom_Å": {"F": [1.77, 1.77, 1.77, 1.77, 1.77, 1.77]}, "by_charge": {"+3": {"is_settled": false, "nearest_atoms_Å": {"F": [2.07, 2.15, 2.26, 2.27, 2.32, 2.48]}, "guest_off_its_site_Å": 0.85, "largest_move_of_a_host_atom_Å": 1.94, "the_cell's_moment_μB": 1, "moment_on_the_guest_μB": 0.0, "highest_filled_orbital": {"eV": 0.45, "percent_on_the_guest": 0}, "lowest_empty_orbital": {"eV": 9.29, "percent_on_the_guest": 0}}, "+2": {"is_settled": false, "nearest_atoms_Å": {"F": [1.97, 1.98, 2.31, 2.32, 2.46, 2.71]}, "guest_off_its_site_Å": 1.23, "largest_move_of_a_host_atom_Å": 1.63, "the_cell's_moment_μB": 4, "moment_on_the_guest_μB": 0.01, "highest_filled_orbital": {"eV": 0.83, "percent_on_the_guest": 0}, "lowest_empty_orbital": {"eV": 9.01, "percent_on_the_guest": 0}}, "+1": {"is_settled": false, "nearest_atoms_Å": {"F": [1.96, 2.07, 2.1, 2.24, 2.26, 2.4]}, "guest_off_its_site_Å": 0.72, "largest_move_of_a_host_atom_Å": 1.74, "the_cell's_moment_μB": 3, "moment_on_the_guest_μB": 0.01, "highest_filled_orbital": {"eV": 1.09, "percent_on_the_guest": 0}, "lowest_empty_orbital": {"eV": 8.89, "percent_on_the_guest": 0}}, "0": {"is_settled": false, "nearest_atoms_Å": {"F": [2.02, 2.02, 2.03, 2.03, 2.16, 2.16]}, "guest_off_its_site_Å": 0.0, "largest_move_of_a_host_atom_Å": 0.87, "the_cell's_moment_μB": 2, "moment_on_the_guest_μB": 0.01, "highest_filled_orbital": {"eV": 1.27, "percent_on_the_guest": 0}, "lowest_empty_orbital": {"eV": 9.34, "percent_on_the_guest": 0}}, "-1": {"is_settled": false, "nearest_atoms_Å": {"F": [2.04, 2.04, 2.04, 2.05, 2.16]}, "guest_off_its_site_Å": 0.26, "largest_move_of_a_host_atom_Å": 0.6, "the_cell's_moment_μB": 1, "moment_on_the_guest_μB": 0.0, "highest_filled_orbital": {"eV": 1.34, "percent_on_the_guest": 0}, "lowest_empty_orbital": {"eV": 8.94, "percent_on_the_guest": 0}}, "-2": {"is_settled": false, "nearest_atoms_Å": {"F": [2.04, 2.04, 2.04, 2.04, 2.04, 2.04]}, "guest_off_its_site_Å": 0.0, "largest_move_of_a_host_atom_Å": 0.37, "the_cell's_moment_μB": 0, "highest_filled_orbital": {"eV": 1.52, "percent_on_the_guest": 0}, "lowest_empty_orbital": {"eV": 16.5, "percent_on_the_guest": 0}}}}}, "structure": {"host": {"relaxed_in": "r²SCAN", "relaxed_by": "our DFT code", "cell": {"a": 4.884, "c": 12.484}, "sites": [["Al", "6b", 0, 0, 0], ["F", "18e", 0.4135, 0, 0.25]], "starting_structure": "a measured one from the Crystallography Open Database"}, "defect_in_r²SCAN": {"supercell_vectors_Å": [[-4.884, -8.459, 0.0], [-9.768, 0.0, 0.0], [-4.884, -2.82, -8.323]], "the_16_nearest_atoms_from_the_guest_by_charge_Å": {"-1, not settled": [["F", 1.71, 0.09, -1.01], ["F", -0.88, -1.58, -0.96], ["F", -1.18, 1.38, -0.98], ["F", 0.4, 1.5, 1.35], ["F", 0.83, -1.32, 1.37], ["F", -1.77, -0.13, 1.29], ["Al", 2.34, 1.38, -1.91], ["F", 1.85, 2.75, -0.81], ["Al", -0.21, -2.83, -1.9], ["F", 0.83, 1.73, -2.89], ["F", 1.24, -3.13, -0.84], ["Al", 2.27, -1.43, 2.26], ["F", 0.87, -1.75, -2.93], ["Al", -2.58, 1.47, -1.92], ["F", 3.35, -0.36, 1.21], ["Al", -0.14, 2.82, 2.26]], "-2, not settled": [["F", 1.71, 0.18, -1.17], ["F", -1.71, -0.18, 1.17], ["F", -0.7, -1.57, -1.17], ["F", 0.7, 1.57, 1.17], ["F", -1.01, 1.39, -1.17], ["F", 1.01, -1.39, 1.17], ["Al", 2.46, 1.38, -2.07], ["Al", -2.46, -1.38, 2.08], ["Al", -0.03, -2.82, -2.08], ["Al", -2.42, 1.44, -2.08], ["Al", 2.42, -1.44, 2.08], ["Al", 0.03, 2.82, 2.08], ["F", 2.01, 2.81, -1.02], ["F", -2.01, -2.81, 1.02], ["F", 1.42, -3.15, -1.02], ["F", -1.42, 3.15, 1.02]]}}}, "notes": {"on all the methods": ["Charges from +4 to −2 were calculated, in a supercell of 64 atoms whose images lie 9.8 Å apart. There, at one mean-value k-point, away from Γ, VASP relaxed 37 defect structures with PBEsol, and then, with r²SCAN, the best at each charge that the defect held. A relaxation stops, often at its first step in the second functional, once it is predicted to gain under 4 meV more in the first or 8 meV in the second (16 after its first step), and that gain is counted. One that runs out of steps may have up to 50 meV left. The size correction (after Kumagai and Oba) uses a static permittivity of 4.7 to 5.0 by axis.", "Only the nearest neighbours are listed, so longer bonds may be left out.", "Every value leaves out spin–orbit coupling, which in r²SCAN hardly changes the host's gap.", "The host was relaxed with its symmetry kept. On a coarser k-mesh that both codes took, VASP's gap with the supercell's PAW files differs from our DFT code's in HSE06 by −0.041 eV (−0.4%), and in DD-RSH-CAM by −0.172 eV (−1.1%). The conduction-band bottom is set by our DFT code's gap, so depths below it from VASP's cells would change by as much against VASP's own.", "DD-RSH-CAM's share of exact exchange comes from the electronic permittivity in r²SCAN, and wasn't made self-consistent. Fitted to the screening in the random-phase approximation on r²SCAN's bands, its inverse range is 1.55 Å⁻¹.", "The search can miss a lower structure. In the quickest 59 settled defects of a random sample, twelve further random starting structures at each charge that they held lowered the least energy at some Fermi level by over 0.1 eV in 8, in r²SCAN's first supercell, and by up to 1.3 eV (26% of that gap). This record's search had no such random structures.", "To scale any error here, 0.1 eV is 0.95% of this crystal's gap in HSE06. The tests and other runs of ours that the methods' notes cite mostly used earlier builds of the programs."], "on r²SCAN": ["The band edges are HSE06's, by our DFT code, 10.5 eV apart, with the top placed by VASP. Aligned by the mean electrostatic potential, HSE06's valence-band top lies 1.18 eV below r²SCAN's, and its conduction-band bottom 0.26 eV above r²SCAN's, whose gap is 9.08 eV with the supercell's settings. Unless it is said below, a deep level stays put while those edges move, so its depth changes by that edge's shift.", "The defect's levels aren't settled, since at a charge of 0 a run didn't finish or didn't settle.", "The study goes on without counting those runs of the defect, so none of the numbers below is settled. That comes from the closed shell's own orbital, counted from the band edge, which avoids the self-interaction that spreads such a carrier. This level moves with that edge, so HSE06's shift is no part of its depth. It isn't known whether the defect can turn positive.", "At a charge of −2, it has 6 F at 2.08 Å, where Al had 6 F at 1.80 Å. At a charge of −1 the defect has the trapped hole. 92% of its orbital is on one F. The F's bond to Al, of 1.68 Å, lengthens by 0.29 Å, and its bond to Na, of 2.08 Å, lengthens by 0.11 Å.", "Formation energy, not settled: 1.03 eV with the Fermi level in mid-gap (6.46 eV or less at the valence-band top and −9.48 eV at the conduction-band bottom), under the conditions of growth that favour the defect most, with chemical potentials, counted from the elements at 0 K, of −5.11 eV for Na and −12.23 eV for Al, in equilibrium with F₂ gas at 1000 K and 1 bar and solid Na₅Al₃F₁₄ from the Materials Project. Where the energy is below zero, the defect would form until it had moved the Fermi level.", "At a charge of −1 the defect can capture an electron from the conduction-band bottom, which frees 5.68 eV. Its luminescence isn't settled, since its levels aren't, so these numbers are only for information. The atoms then move, by 2.5 amu^½ Å in mass-weighted distance, and give 1.98 eV to phonons, so the emission peaks at 3.70 eV. Of that relaxation, 0.65 eV is the correction for the cell's size, mostly for the ions' polarisation beyond it. The motion and its forces are only those within the cell. By the forces that set off that motion, the phonons' mean energy is 59 meV, and so the Huang–Rhys factor is 33. That makes the band 0.81 eV wide at half its height in the cold, and 0.89 eV at 300 K. The two states' parabolas cross 1.7 eV up, which is the classical barrier to capture without light. Any error in HSE06's gap passes into these energies.", "At a charge of 0 at least one starting structure didn't settle, or moved atoms too far out for this cell, and is left out.", "These further numbers aren't settled. States at a charge of +1 and 0 aren't counted, since this method can't put a further, loosely held hole on the same footing as the trapped first one. If they are counted, then by r²SCAN's own states, at +4, +3, +2, +1, 0, −1 and −2, without the trapped one, (+1/0) lies 1.24 eV above the valence-band top, and (0/−1) lies 2.26 eV above the valence-band top.", "The chemical potentials rest on energies at 0 K in r²SCAN, by our DFT code, of the elements, the host and any competing phases, each relaxed within its symmetry and searched for lower magnetic states in small cells. Those phases were picked from lists of known and predicted crystals by earlier calculations and learned potentials' estimates, so one may have been missed. Unmeasured cells that seem to be only the host with a little of the guest weren't counted."], "on HSE06": ["The defect's levels aren't settled, since at a charge of 0 a run didn't finish or didn't settle. The study goes on without counting those runs of the defect, so none of the numbers below is settled.", "Our DFT code then relaxed the perfect cell and twelve of the defect's structures in HSE06, on the same lattice. The perfect cell's atoms moved by up to 0.01 Å, which gained 0.02 eV, and the defect's structures were given the same moves beforehand. The valence-band top and the gap of 10.54 eV are HSE06's by our DFT code for the crystal's own cell, whose atoms were relaxed likewise, but on a k-mesh and with its symmetry kept. That widened the gap by 0.03 eV.", "At each structure's end our DFT code searched for a lower electronic state, with the net spin free. The atoms were held in that search, so it can miss a state that is lower only once they have moved. For the states that count it found none more than 0.03 eV lower.", "At a charge of +2 the defect was also relaxed from the structure and spin that it has in DD-RSH-CAM, which gave the state that counts, whose gain on relaxing is from there. At a charge of +1 the defect was also relaxed from the structure and spin that it has in DD-RSH-CAM, which gave the state that counts, whose gain on relaxing is from there. At a charge of 0 the defect was also relaxed from the structure and spin that it has in DD-RSH-CAM, which gave the state that counts, whose gain on relaxing is from there. At a charge of −1 the defect was also relaxed from the structure and spin that it has in DD-RSH-CAM, which gave no clearly lower state that it holds tightly.", "That study's energy at a charge of −1 isn't plain r²SCAN's, whose self-interaction tends to spread a carrier. The trapped hole's energy is taken from its orbital, as calculated in the same structure without that carrier.", "At a charge of −2, it has 6 F at 2.07 Å, where Al had 6 F at 1.80 Å. At a charge of −1, with one unpaired electron and 94% of the atoms' spin on two F, it has 6 F at 1.99 to 2.17 Å, where Al had 6 F at 1.80 Å, and lies 0.3 Å off the site. At a charge of 0, with two unpaired electrons and 94% of the atoms' spin on four F, it has 6 F at 2.01 to 2.18 Å, where Al had 6 F at 1.80 Å, and lies 0.3 Å off the site, and 2 F atoms have moved 0.5 to 0.7 Å away from the defect's site. At a charge of +1, with three unpaired electrons and 95% of the atoms' spin on five F, it has 6 F at 2.00 to 2.31 Å, where Al had 6 F at 1.80 Å, and lies 0.5 Å off the site, and one F atom has moved 1.9 Å off its site. At a charge of +2, with four unpaired electrons and 95% of the atoms' spin on eight F, it has 6 F at 2.08 to 2.26 Å, where Al had 6 F at 1.80 Å, and lies 0.4 Å off the site, and 3 F atoms have moved 0.7 to 0.8 Å away from the defect's site.", "The defect's own relaxation in HSE06 gained 5.23 eV at +4, 0.15 eV at +3, 1.33 eV at +2, 0.88 eV at +1, 0.70 eV at 0, 0.20 eV at −1 and 0.01 eV at −2. Methods can differ by half an eV or more on such a carrier, even on one structure.", "At a charge of −1 the defect can capture an electron from the conduction-band bottom, which frees 7.66 eV. Its luminescence isn't settled, since its levels aren't, so these numbers are only for information. The atoms then move, by 4.4 amu^½ Å in mass-weighted distance, and give 2.57 eV to phonons, so the emission peaks at 5.10 eV. Of that relaxation, 0.63 eV is the correction for the cell's size, mostly for the ions' polarisation beyond it. The motion and its forces are only those within the cell. By the forces that set off that motion, the phonons' mean energy is 63 meV, and so the Huang–Rhys factor is 41. That makes the band 0.95 eV wide at half its height in the cold, and 1.03 eV at 300 K. The two states' parabolas cross 2.5 eV up, which is the classical barrier to capture without light. Any error in HSE06's gap passes into these energies.", "At a charge of 0 at least one starting structure didn't settle, or moved atoms too far out for this cell, and is left out."], "on DD-RSH-CAM": ["The defect's levels aren't settled, since at a charge of 0 a run didn't finish or didn't settle. The study goes on without counting those runs of the defect, so none of the numbers below is settled.", "Our DFT code then relaxed the perfect cell and 13 of the defect's structures in DD-RSH-CAM, on the same lattice. The perfect cell's atoms moved by up to 0.14 Å, which gained 0.98 eV, and the defect's structures were given the same moves beforehand. The valence-band top and the gap of 15.53 eV are DD-RSH-CAM's by our DFT code for the crystal's own cell, whose atoms were relaxed likewise, but on a k-mesh and with its symmetry kept. That widened the gap by 0.12 eV. DD-RSH-CAM's share of exact exchange falls from 100% at short range to 51% at long range, which is the inverse of the crystal's electronic permittivity, and is half way between at 0.3 Å.", "At each structure's end our DFT code searched for a lower electronic state, with the net spin free. The atoms were held in that search, so it can miss a state that is lower only once they have moved. For the states that count it found none more than 0.03 eV lower.", "At a charge of +4 the defect was also relaxed from the structure and spin that it has in HSE06, which didn't finish soundly. At a charge of +2 the defect was also relaxed from the structure and spin that it has in HSE06, which gave the state that counts, whose gain on relaxing is from there. At a charge of +1 the defect was also relaxed from the structure and spin that it has in HSE06, which gave no clearly lower state that it holds tightly. At a charge of 0 the defect was also relaxed from the structure and spin that it has in HSE06, which gave no clearly lower state that it holds tightly. At a charge of −1 the defect was also relaxed from the structure and spin that it has in HSE06, which gave no clearly lower state that it holds tightly.", "That puts (−1/−2) 5.68 eV below HSE06's conduction-band bottom. That study's energy at a charge of −1 isn't plain r²SCAN's, whose self-interaction tends to spread a carrier. The trapped hole's energy is taken from its orbital, as calculated in the same structure without that carrier.", "At a charge of −2, it has 6 F at 2.04 Å, where Al had 6 F at 1.77 Å. At a charge of 0, with two unpaired electrons and 95% of the atoms' spin on two F, it has 6 F at 2.02 to 2.16 Å, where Al had 6 F at 1.77 Å, and 2 F atoms have moved 0.9 Å off their sites. At a charge of +1, with three unpaired electrons and 95% of the atoms' spin on three F, it has 5 F at 1.96 to 2.26 Å, where Al had 6 F at 1.77 Å (of which 1 F is now 2.40 Å away), and lies 0.7 Å off the site, and one F atom has moved 1.7 Å off its site. At a charge of +2, with four unpaired electrons and 95% of the atoms' spin on four F, it has 4 F at 1.97 to 2.32 Å, where Al had 6 F at 1.77 Å (of which 3 F are now 2.46 to 2.89 Å away), and lies 1.2 Å off the site, and one F atom has moved 1.6 Å off its site.", "The defect's own relaxation in DD-RSH-CAM gained 2.23 eV at +3, 1.97 eV at +2, 3.04 eV at +1, 1.80 eV at 0, 1.38 eV at −1 and 0.11 eV at −2. Methods can differ by half an eV or more on such a carrier, even on one structure.", "At a charge of −1 the defect can capture an electron from the conduction-band bottom, which frees 9.19 eV. Its luminescence isn't settled, since its levels aren't, so these numbers are only for information. The atoms then move, by 2.7 amu^½ Å in mass-weighted distance, and give 2.35 eV to phonons, so the emission peaks at 6.84 eV. Of that relaxation, 0.65 eV is the correction for the cell's size, mostly for the ions' polarisation beyond it. The motion and its forces are only those within the cell. By the forces that set off that motion, the phonons' mean energy is 60 meV, and so the Huang–Rhys factor is 40. That makes the band 0.88 eV wide at half its height in the cold, and 0.97 eV at 300 K. The two states' parabolas cross 5.0 eV up, which is the classical barrier to capture without light. Any error in DD-RSH-CAM's gap passes into these energies.", "At a charge of 0 at least one starting structure didn't settle, or moved atoms too far out for this cell, and is left out. ", "These further numbers aren't settled. A state at a charge of +4 isn't counted, since in the hybrid even the atoms far from the defect moved a long way. If it is counted, then by DD-RSH-CAM's own states, at +4, +3, +2, +1, 0, −1 and −2, (+4/+3) lies 2.27 eV above the valence-band top."]}, "run_times": ["HSE06 single point, with a search for lower states, in our DFT code, 2 runs (64 atoms): 109 to 123 s each on 8 vCPUs (AMD EPYC, Intel Xeon).", "HSE06 relaxation, with a search for lower states, in our DFT code, 14 runs (64 atoms): 71 to 3,072 s each on 8 vCPUs (AMD EPYC, Intel Xeon).", "HSE06 band edges of the host in our DFT code (8 atoms): 6 s on 16 vCPUs (AMD EPYC).", "HSE06 relaxation of the host's own cell in our DFT code (8 atoms): 19 s on 8 vCPUs (AMD EPYC).", "HSE06 band edges of the host in our DFT code (8 atoms): 10 s on 8 vCPUs (AMD EPYC).", "DD-RSH-CAM single point, with a search for lower states, in our DFT code, 2 runs (64 atoms): 98 to 190 s each on 8 vCPUs (AMD EPYC).", "DD-RSH-CAM relaxation, with a search for lower states, in our DFT code, 15 runs (64 atoms): 182 to 5,517 s each on 8 vCPUs (AMD EPYC, Intel Xeon).", "DD-RSH-CAM band edges of the host in our DFT code (8 atoms): 11 s on 16 vCPUs (AMD EPYC).", "DD-RSH-CAM relaxation of the host's own cell in our DFT code (8 atoms): 32 s on 8 vCPUs (AMD EPYC).", "DD-RSH-CAM band edges of the host in our DFT code (8 atoms): 18 s on 8 vCPUs (AMD EPYC)."]}